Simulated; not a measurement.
{"formula": "Bi", "space_group": "R-3m", "property": "dilute substitutional solute", "of": {"solute": "Al"}, "method": {"name": "r²SCAN+rVV10 supercell, relaxed in a fixed cell and corrected for its strain", "program": "dft", "known_error": "In pure non-magnetic metals, plain r²SCAN missed 22 measured heats of solution by 0.13 eV on average and up to 0.5, 32 changes of volume by 0.6 Å³ and up to 3.8, with transition metals' the worst, and 18 bindings with a vacancy by 0.07 eV and up to 0.2, and all three heats at saturation were 0.3 to 0.7 eV too high."}, "notes": ["One atom of Al took the place of one of Bi in a supercell of 50 atoms that repeats every 12.0 Å, and the atoms were relaxed in the fixed cell.", "No site between the atoms was calculated. Each relaxation kept its starting symmetry, so a lower form with less would have been missed. Zero-point motion and the entropy of vibrations are left out.", "The values leave out spin–orbit coupling."], "structure": {"cell": {"a": 4.52, "c": 12.042}, "sites": [["Bi", "6c", 0, 0, 0.2336]], "relaxed_in": "r²SCAN+rVV10", "starting_structure": "a measured one from the Crystallography Open Database"}, "values": {"replaces": "Bi", "heat_of_solution_from_its_element_eV": 0.83, "heat_of_solution_at_saturation_eV": 0.83, "change_of_volume_Å3_per_solute_atom": -16.1}, "ground_state": {"method": "r²SCAN+rVV10", "program": "dft", "energy_above_hull_meV_per_atom": 0, "magnetic_order": "none"}, "notes_on_the_results": {"notes": ["Its heat of solution is 0.83 eV, counted from fcc Al (space group Fm-3m). None of the compounds of Al that were calculated would form first, so the heat at saturation is the same. The higher that is, the less dissolves.", "Relaxing moves the nearest atoms: 6 Bi by 0.18 Å inwards on average. By the cell's stress and the host's bulk modulus, each atom of Al would shrink the crystal by 16.1 Å³, or 45% of a mean atom's volume. For the fixed cell's strain, 0.01 eV has been taken off its energy there. No moment was put on the solute."]}, "run_times": {"this_property": ["Choice of a supercell: 4 s on 16 vCPUs (AMD EPYC).", "r²SCAN+rVV10 single point, 3 runs (2 atoms, 3,125 k-points): 7 to 12 s each on 4 vCPUs (AMD EPYC), summing to 29 s.", "r²SCAN+rVV10 single point (50 atoms, 5×5×5 k-mesh): 2.0 min on 16 vCPUs (AMD EPYC).", "r²SCAN+rVV10 relaxation in a fixed cell, 2 runs (50 atoms, 3×3×3 k-mesh): 77 s (6 steps) and 81 s (4 steps) on 16 vCPUs (AMD EPYC).", "Together these used 77 vCPU-minutes.", "Its runs, timed or not, include those on the perfect crystal, but not any shared ones behind its elements' energies and its competing phases."]}}